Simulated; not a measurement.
{"subject": "Segregation of As in place of Si to the coincidence interface of Si-terminated NiSi2(111) with Si-terminated 3C-SiC(111)", "series": ["Guests in place of Si at the coincidence interface of Si-terminated NiSi2(111) with Si-terminated 3C-SiC(111), in which the guest changes", "As in place of Si at the interfaces of NiSi2 (fluorite), in which the other material or the faces that meet changes"], "method": "Plane-wave PAW r²SCAN, at a cutoff of 480 eV, with no spin–orbit coupling, zero-point energy or entropy. The periodic cell has 212 sites and one guest for every 1.13 nm² of the interface, 11.4 Å from its images. Its size is fixed, and its second interface, whose atoms are held, is 12.8 Å away across the NiSi2. The learned potential PET-MAD proposed forms at the interface from 59 starts. r²SCAN relaxed 7 of those forms, mostly the likeliest to be lowest. The perfect crystal, in a cell of 96 sites, was searched likewise. Throughout, the perfect crystal included, the guest replaces one Si atom. It may prefer another sort of site, which isn't compared here. A guest beside a vacancy wasn't tried, and a large one may lie lower there. Nor was it tried on the sites of the SiC or inside that, where it may lie lower. Relaxations ran to 0.015 eV/Å, looser than the program's default, on 4 k-points with a Gaussian smearing of 0.25 eV. Each energy is a single point on 24 k-points, at a smearing of 0.15 eV, with a search for lower electronic states, extrapolated to no smearing. In those the program solves a few k-points and interpolates to the rest, which isn't its default, and the search's trials take a coarser mesh. The other cells' meshes are about as dense. The other methods are such single points on r²SCAN's lowest structures, scaled to their own volume of NiSi2: PBEsol (390 eV, lengths × 1.0007) and RPBE (390 eV, lengths × 1.0174). Neighbours are an element's atoms up to 1.25 times as far as its nearest. A Bader charge is left out where the program warned that the basins are ill-defined. A segregation energy is a form's energy less that of the guest's lowest form in the perfect crystal, so a negative one means that the interface binds it. Whether the guest would dissolve or precipitate isn't tested.", "known_errors": "In our tests on 6 cases at interfaces, twice the area moved the lowest segregation energy by 0.04 eV on average (8% of the mean size, and at most 0.11 eV), and the change in the work of separation by 0.07 eV on average (8% of the mean size, and at most 0.18 eV). Harder searches on other potentials found a form over 0.05 eV lower, in the bulk or at the interface, in none of 20 random cases, and on the faces in 4 of 20. None of those tests had a compound wire or SiO2. ", "lab_check": "Too few measurements could be compared to pass or fail our segregation energies at interfaces. Against the only one, a loosely measured enthalpy at Al's interface with Al₂O₃, r²SCAN bound the guest too weakly, by 57% of the measured size.", "clean_interface": {"method": "r²SCAN", "surface_cells_of_wire_and_partner": [9, 13], "angle_between_their_shortest_lattice_vectors_deg": 13.9, "wire_strain_percent": 0, "partner_principal_strains_percent": [2.9, 2.9], "wire_thickness_A": 12.8, "partner_thickness_A": 10.1, "wire_atoms_in_a_full_layer": 27, "wire_atoms_added_at_the_interface": 0, "wires_outer_layers": [{"atoms": 27, "spacing_from_the_partners_first_layer_A": 2.88}], "pairs_across_the_interface": {"Ni-C": {"shortest_A": 3.58}, "Ni-Si": {"shortest_A": 2.62, "within_2.82_A": {"pairs_per_nm2": 2.7, "mean_A": 2.62}}, "Si-C": {"shortest_A": 3.05}, "Si-Si": {"shortest_A": 2.33, "within_2.66_A": {"pairs_per_nm2": 8.8, "mean_A": 2.41}}}, "a_layer_of_the_wire": "It has 3 planes, over which its values are means. The outermost plane is 2.20 Å from the partner's first layer.", "work_of_separation_J_m2": 2.63, "work_of_adhesion_against_a_perfect_face_J_m2": 2.63, "work_of_parting_one_layer_within_the_wire_J_m2": 2.3, "found_by": "learned potentials' searches over translations and the number of the wire's formula units, with the lowest forms relaxed in r²SCAN. The orientation and termination were chosen, and the interface was kept sharp."}, "in_the_perfect_crystal": [{"form": "in place of Si", "r²SCAN": {"site_without_the_guest": {"neighbours": "4 Ni at a mean 2.33 Å and 6 Si at a mean 2.69 Å", "Voronoi_volume_A3": 14.0}, "guest_to_neighbours_A": {"Ni": [2.41, 2.41, 2.41, 2.41], "Si": [2.75, 2.75, 2.75, 2.75, 2.75, 2.75]}, "guest_Voronoi_volume_A3": 15.2, "largest_move_of_the_host_A": 0.08, "guest_Bader_charge_e": -0.15, "guest_Hirshfeld_moment_muB": 0.0}, "PBEsol": {"guest_Hirshfeld_moment_muB": 0.0}, "RPBE": {"guest_Hirshfeld_moment_muB": 0.0}}], "at_the_interface": [{"form": "in place of Si, 1.2 Å from the plane (the roomiest site)", "such_places_per_nm2": 2.65, "r²SCAN": {"site_without_the_guest": {"neighbours": "3 Ni at a mean 2.34 Å and 4 Si at a mean 2.56 Å", "Voronoi_volume_A3": 15.6}, "guest_to_neighbours_A": {"Ni": [2.34, 2.36, 2.4], "Si": [2.36, 2.61, 2.72, 2.92]}, "guest_Voronoi_volume_A3": 16.5, "largest_move_of_the_host_A": 0.1, "guest_Bader_charge_e": -0.62, "guest_Hirshfeld_moment_muB": 0.0, "segregation_energy_eV": -0.67}, "PBEsol": {"guest_Hirshfeld_moment_muB": 0.0}, "RPBE": {"guest_Hirshfeld_moment_muB": 0.0}}, {"form": "in place of Si, 1.0 Å from the plane", "such_places_per_nm2": 2.65, "r²SCAN": {"site_without_the_guest": {"neighbours": "3 Ni at a mean 2.30 Å, 6 Si at a mean 2.71 Å and 3 C at a mean 3.29 Å", "Voronoi_volume_A3": 14.3}, "guest_to_neighbours_A": {"Ni": [2.31, 2.32, 2.41], "Si": [2.46, 2.61, 2.75, 2.85, 2.89], "C": [2.99, 3.28, 3.47]}, "guest_Voronoi_volume_A3": 15.1, "largest_move_of_the_host_A": 0.11, "guest_Bader_charge_e": -0.45, "guest_Hirshfeld_moment_muB": 0.0, "segregation_energy_eV": -0.42}}, {"form": "in place of Si, 1.1 Å from the plane", "such_places_per_nm2": 2.65, "r²SCAN": {"site_without_the_guest": {"neighbours": "3 Ni at a mean 2.36 Å, 4 Si at a mean 2.49 Å and 3 C at a mean 3.50 Å", "Voronoi_volume_A3": 14.9}, "guest_to_neighbours_A": {"Ni": [2.29, 2.43, 2.48], "Si": [2.42, 2.45, 2.5, 2.87], "C": [2.99, 3.65, 3.66]}, "guest_Voronoi_volume_A3": 15.7, "largest_move_of_the_host_A": 0.1, "guest_Hirshfeld_moment_muB": 0.0, "segregation_energy_eV": -0.29}}, {"form": "in place of Si, 1.1 Å from the plane", "such_places_per_nm2": 0.88, "r²SCAN": {"site_without_the_guest": {"neighbours": "3 Ni at a mean 2.31 Å and 4 Si at a mean 2.39 Å", "Voronoi_volume_A3": 13.5}, "guest_to_neighbours_A": {"Ni": [2.33, 2.33, 2.33], "Si": [2.36, 2.5, 2.5, 2.5]}, "guest_Voronoi_volume_A3": 14.3, "largest_move_of_the_host_A": 0.1, "guest_Bader_charge_e": -0.78, "guest_Hirshfeld_moment_muB": 0.0, "segregation_energy_eV": 0.01}}, {"form": "in place of Si, 2.4 Å from the plane", "such_places_per_nm2": 0.88, "r²SCAN": {"site_without_the_guest": {"neighbours": "4 Ni at a mean 2.33 Å and 6 Si at a mean 2.70 Å", "Voronoi_volume_A3": 14.0}, "guest_to_neighbours_A": {"Ni": [2.38, 2.38, 2.38, 2.42], "Si": [2.77, 2.77, 2.77, 2.77, 2.78, 2.78]}, "guest_Voronoi_volume_A3": 15.1, "largest_move_of_the_host_A": 0.08, "guest_Bader_charge_e": -0.18, "guest_Hirshfeld_moment_muB": 0.0, "segregation_energy_eV": 0.06}}, {"form": "in place of Si, 2.5 Å from the plane", "such_places_per_nm2": 2.65, "r²SCAN": {"site_without_the_guest": {"neighbours": "4 Ni at a mean 2.35 Å and 6 Si at a mean 2.67 Å", "Voronoi_volume_A3": 13.7}, "guest_to_neighbours_A": {"Ni": [2.32, 2.35, 2.45, 2.52], "Si": [2.5, 2.65, 2.82, 2.87, 2.87, 2.88]}, "guest_Voronoi_volume_A3": 14.9, "largest_move_of_the_host_A": 0.49, "guest_Bader_charge_e": -0.25, "guest_Hirshfeld_moment_muB": 0.0, "segregation_energy_eV": 0.16}}, {"form": "in place of Si, 2.7 Å from the plane (the tightest site)", "such_places_per_nm2": 0.88, "r²SCAN": {"site_without_the_guest": {"Voronoi_volume_A3": 13.2}, "guest_to_neighbours_A": {"Ni": [2.27, 2.27, 2.27, 2.37], "Si": [2.67, 2.68, 2.68, 2.74, 2.74, 2.74]}, "guest_Voronoi_volume_A3": 13.9, "largest_move_of_the_host_A": 0.07, "guest_Bader_charge_e": -0.14, "guest_Hirshfeld_moment_muB": 0.0, "segregation_energy_eV": 0.58}}], "lowest_form": {"segregation_energy_eV": {"r²SCAN": -0.67, "PBEsol": -0.54, "RPBE": -0.49}, "agreement": "The methods agree on the sign. In r²SCAN, PBEsol and RPBE the interface binds the guest. They span 0.18 eV, or 27% of the largest."}, "cohesion": {"method": "The cell is parted between its two materials by 13 Å of vacuum, with a dipole correction, and relaxed. The change in the work of separation is the guest's energy on the faces less that in its lowest form at the interface (Rice and Wang's measure), so a positive one strengthens it and a negative one embrittles it. This is ideal brittle parting, with no plasticity, and it matters only as far as the guest gathers there. r²SCAN relaxed 2 of the potential's forms on the faces. The two materials stay joined at the cell's second interface.", "lab_check": "This sort missed its lab check, of the sign of a guest's effect on adhesion. With the guest in the lowest form that counted on either face, r²SCAN (in some cases r²SCAN+rVV10) had the right sign in 12 of 13 cases where it lowers a measured adhesion, and in 6 of 11 where it raises one (3 of 11 before we found values on oxides' faces unsound, and stopped counting them). With the guest kept on the wire's face those were 9 of 13 and 9 of 11. Most of the measurements are loose, and a bare face can be far more reactive than a real one.", "doubts": ["Some of these results are doubtful; see the notes after them."], "with_the_guest_on_the_face_of_the_wire": {"form": "in place of Si, 0.3 Å beyond the outermost plane of the face of NiSi2", "r²SCAN": {"site_without_the_guest": {"neighbours": "3 Ni at a mean 2.30 Å and 3 Si at a mean 2.61 Å"}, "guest_to_neighbours_A": {"Ni": [2.42, 2.42, 2.42], "Si": [2.77, 2.77, 2.78]}, "largest_move_of_the_host_A": 0.02, "guest_Bader_charge_e": -0.11, "guest_Hirshfeld_moment_muB": 0.0, "change_in_work_function_eV": 0.01, "segregation_energy_eV": -1.27}, "PBEsol": {"guest_Hirshfeld_moment_muB": 0.0}, "RPBE": {"guest_Hirshfeld_moment_muB": 0.0}, "change_in_work_of_separation_eV_per_guest": {"r²SCAN": -0.6, "PBEsol": -0.51, "RPBE": -0.53}}, "with_the_guest_on_the_face_of_the_other_material": {"form": "1.9 Å beyond the outermost plane of the face of SiC, with one Si site left empty on the other face", "r²SCAN": {"site_without_the_guest": {"neighbours": "3 Ni at a mean 2.30 Å and 3 Si at a mean 2.61 Å"}, "guest_to_neighbours_A": {"Si": [2.5, 2.5, 2.5], "C": [3.15, 3.15, 3.15]}, "largest_move_of_the_host_A": 0.15, "guest_Bader_charge_e": -0.55, "guest_Hirshfeld_moment_muB": 0.04, "change_in_work_function_eV": 0.02}, "PBEsol": {"guest_Hirshfeld_moment_muB": 0.06}, "RPBE": {"guest_Hirshfeld_moment_muB": 0.05}}, "notes_on_the_results": {"doubts": ["In r²SCAN, PBEsol and RPBE, on the faces, the cell without the guest is magnetic, and the guest can change its moments.", "The clean NiSi2 parts more easily within itself, so this isn't where the joint would break, and its own atoms may also gain by staying on the other face."]}}, "structure": {"about": "The lowest form at the interface, relaxed in r²SCAN, in Å, from the guest outwards. The interface is normal to z.", "cell": [[11.424, 0.0, 0.0], [-5.712, 9.894, 0.0], [0.0, 0.0, 22.908]], "atoms": "As 0.00 0.00 0.00; Ni -1.89 0.95 -1.00; Si 0.34 0.28 2.31; Ni 1.83 1.09 -1.01; Ni -0.25 -2.33 -0.50; Si 1.78 -1.16 -1.52; Si -0.07 2.14 -1.68; Si -2.10 -1.33 -1.54; C -1.42 0.85 2.81; C 0.80 -1.49 2.82; Si -0.52 -2.71 2.07; Si -2.80 -0.39 2.22; Si -3.61 -0.18 -0.05; C 1.68 1.53 2.81; Si 1.72 3.19 -0.10; Si -1.91 3.11 -0.10; Si 1.81 -3.18 0.09; Si 3.67 0.18 -0.05; Si -0.10 -2.30 -2.92; Si 1.83 1.03 -3.22; Si -1.93 0.98 -3.21; Si -1.83 2.65 2.21; Si 2.54 -2.09 2.21; Si -2.17 -3.51 0.10; C -2.24 -2.14 2.81; Si 3.44 0.96 2.22; Si 1.29 3.34 2.22; Ni 3.66 -2.15 -0.74; Ni -0.14 4.26 -1.01; Ni 1.76 -1.20 -3.84; Ni -1.96 -1.23 -3.85; Ni -0.06 2.11 -4.01; Si -3.78 2.16 -1.45; Si 3.85 2.10 -1.49; Si -0.07 -4.49 -1.34; Si -0.09 -0.09 -4.70; Ni -3.99 -2.45 -0.75; C -0.46 3.88 2.80; C 3.85 -0.80 2.85; Si -1.41 0.83 4.72; Si 0.81 -1.49 4.72; C -0.07 -4.51 2.68; Si 1.69 1.56 4.73; Si 3.79 -2.22 -3.05; C -4.53 0.13 2.85; Si -0.09 4.28 -3.22; Si -3.47 -3.46 2.21; C -0.94 -0.94 5.33; C -3.60 3.11 2.80; Si -3.98 -2.30 -3.06; C 3.07 -3.82 2.80; Si -2.24 -2.19 4.70; C -0.07 2.09 5.32; C 2.12 -0.22 5.33; Ni -5.61 1.00 -0.72; Si 5.64 -1.20 -0.05; Ni 3.77 2.13 -3.82; Si -5.00 1.91 2.20; Ni -3.82 2.16 -3.80; Ni -0.07 -4.49 -3.69; Ni -3.83 4.46 -0.50; Si 1.83 -3.37 -4.51; Si 3.69 -4.39 -1.49; Si 3.72 -0.08 -4.63; Si 1.85 3.19 -4.69; C 2.59 4.63 2.81; Si -1.99 -3.42 -4.51; Si -1.96 3.22 -4.69; Si -3.86 -0.09 -4.63; Si -0.49 3.87 4.71; Si 3.86 -0.75 4.72; Si 5.64 -1.21 2.28; C -3.16 1.35 5.33; C 1.26 -3.27 5.29; Si -5.60 3.12 0.09; Si -0.07 -4.51 4.63; Si -3.87 4.33 -2.92; Si -4.49 0.10 4.72; Si 5.44 -3.60 -0.05; Si 1.83 -1.16 -6.17; Si -5.73 0.92 -3.03; Si -1.95 -1.21 -6.17; Si -3.99 4.85 2.05; Si -0.07 2.09 -6.29; Si -3.60 3.11 4.70; C 2.99 2.85 5.33; Si 3.03 -3.79 4.69; Si 4.87 -4.21 2.21; C -4.00 -1.68 5.29; C -1.81 -3.98 5.29; Ni 3.70 -4.49 -3.83; Ni -0.05 -0.06 -7.04; Ni 5.64 -1.19 -4.05; Si 2.59 4.63 4.71; C -2.26 4.35 5.32; C 4.34 -2.52 5.29; Si -0.94 -0.95 7.23; C 5.16 0.57 5.29; C 6.18 -2.97 2.84; Si 3.73 2.12 -6.16; Si -0.07 2.09 7.23; Si -0.07 -4.50 -6.04; Si 2.12 -0.23 7.22; Si -3.84 2.08 -6.15; C -6.75 2.32 2.81; Ni 1.83 -3.37 -6.80; C 0.37 0.31 7.84; Ni -2.00 -3.43 -6.80; Si -0.11 -2.33 -7.55; Ni 3.69 -0.02 -6.99; Ni 1.79 3.19 -7.03; Ni -3.79 -0.10 -6.99; Ni -1.95 3.15 -7.03; Si -5.75 3.19 -4.50; Si -3.17 1.34 7.22; Si 1.26 -3.27 7.21; Si 5.64 -3.42 -4.63; Si 1.85 1.02 -7.94; Si -1.96 0.97 -7.94; C -2.70 -0.41 7.82; Si 6.13 -2.98 4.72; C -0.48 -2.72 7.84; Si 3.00 2.85 7.22; C -5.37 3.61 5.29; Si -4.00 -1.69 7.16; Si -1.81 -3.98 7.21; C -1.83 2.60 7.83; C 2.60 -2.02 7.80; Si -7.13 4.09 2.06; Si 3.72 -4.52 -6.16; Si -6.70 2.34 4.69; Si 5.64 -1.20 -6.31; C 3.41 1.06 7.82; C 1.25 3.36 7.84; Ni -7.58 4.19 -0.52; Si -2.26 4.36 7.22; Si 4.34 -2.52 7.16; Si 3.71 -2.27 -7.67; Si 5.16 0.57 7.16; Si -3.89 -2.34 -7.67; Si 7.56 -4.61 -1.46; Si -0.10 4.29 -7.94; C -3.56 -3.44 7.80; Si -7.66 4.28 -2.93; Si -0.04 -0.10 -9.38; C -4.96 1.83 7.80; Ni -5.75 3.18 -6.79; Si -3.88 4.34 -7.55; C 5.64 -1.21 7.64; Ni 5.60 -3.48 -6.99; Ni 7.58 -4.56 -3.82; Si -5.74 1.00 -7.67; Si -5.37 3.61 7.21; C 6.55 -4.76 5.33; Si 0.39 0.29 9.73; Si 1.75 -3.31 -9.18; Ni -0.20 -2.35 -9.74; Si -2.02 -3.53 -9.18; C -4.03 4.84 7.84; Si 1.81 3.21 -9.38; Si -1.98 3.15 -9.38; Si -2.74 -0.39 9.73; C 4.79 -4.28 7.82; Si -0.44 -2.70 9.76; Si -3.78 -0.28 -9.45; Si 3.83 0.06 -9.45; Si -1.85 2.58 9.73; Si 2.69 -2.02 9.70; Si 3.41 1.01 9.73; Si 1.25 3.39 9.73; C 0.96 -1.45 10.31; C -1.35 0.87 10.38; Ni -1.89 0.88 -10.36; Ni 1.89 1.12 -10.36; C 1.63 1.59 10.38; Si 7.51 -4.53 -6.16; Ni 3.58 -2.12 -9.90; C -2.20 -2.11 10.31; Si 6.55 -4.75 7.22; Si -3.60 -3.36 9.70; Ni -3.96 -2.54 -9.90; Si 1.55 -1.28 -10.78; C 4.00 -0.74 10.20; Si -5.01 1.75 9.70; C -0.48 3.81 10.38; Si -2.07 -1.60 -10.77; Si 5.64 -1.21 9.47; C -4.55 -0.02 10.20; Si -0.07 2.09 -10.99; Ni -0.21 4.27 -10.36; Si -5.66 3.21 -9.18; C -0.07 -4.51 10.34; C -3.65 2.97 10.31; Ni -3.85 4.42 -9.74; C -7.12 4.14 7.84; Ni -5.54 1.03 -9.90; C 3.07 -3.86 10.31; Si 5.45 -3.41 -9.45; Si -7.64 4.27 -7.55; Si -0.07 -4.51 -10.66; Si -4.03 4.80 9.76; C 2.48 4.75 10.31; Si -3.80 2.37 -10.78; Si 4.84 -4.25 9.73; Si 4.13 2.20 -10.77; Si 3.45 -4.23 -10.77; C 6.06 -2.87 10.20; Si 5.64 -1.21 -11.04; C -6.79 2.34 10.31; Si -7.16 4.16 9.76; Ni -7.59 4.19 -9.74; Si 7.75 -4.72 -10.78"}, "run_times": ["relaxations with the learned potential PET-MAD, which propose the guest's sites, 3 runs (96 to 212 atoms): 118 to 595 s each on 16 vCPUs (AMD EPYC, Intel Xeon).", "r²SCAN relaxation, 12 runs (96 to 212 atoms): 52 to 891 s each on 8 vCPUs (AMD EPYC, Intel Xeon).", "r²SCAN single point, with a search for lower electronic states, in the DFT code, 2 runs (96 atoms): 416 to 454 s each on 8 vCPUs (AMD EPYC).", "PBEsol stresses of the perfect crystal, for its lattice, in the DFT code (3 atoms): 6 s on 16 vCPUs (AMD EPYC).", "PBEsol single point, with a search for lower electronic states, in the DFT code, 2 runs (96 atoms): 225 to 254 s each on 8 vCPUs (AMD EPYC 9755, Intel Xeon).", "RPBE stresses of the perfect crystal, for its lattice, in the DFT code (3 atoms): 6 s on 16 vCPUs (AMD EPYC).", "RPBE single point, with a search for lower electronic states, in the DFT code, 2 runs (96 atoms): 222 to 258 s each on 8 vCPUs (AMD EPYC, AMD EPYC 9755).", "r²SCAN single point, with a search for lower electronic states, in the DFT code, 8 runs (212 atoms): 587 to 1,437 s each on 16 vCPUs (AMD EPYC, Intel Xeon).", "PBEsol single point, with a search for lower electronic states, in the DFT code, 2 runs (212 atoms): 275 to 421 s each on 16 vCPUs (AMD EPYC, Intel Xeon).", "RPBE single point, with a search for lower electronic states, in the DFT code, 2 runs (212 atoms): 365 to 1,019 s each on 16 vCPUs (Intel Xeon).", "r²SCAN relaxation, 4 runs (212 atoms): 420 to 635 s each on 16 vCPUs (AMD EPYC, Intel Xeon).", "r²SCAN single point, with a search for lower electronic states, in the DFT code (212 atoms): 2,021 s on 32 vCPUs (AMD EPYC).", "r²SCAN relaxation (212 atoms): 23 s on one H200.", "r²SCAN single point, with a search for lower electronic states, in the DFT code (212 atoms): 43 s on one H200.", "r²SCAN single point, with a search for lower electronic states, in the DFT code, 4 runs (212 atoms): 41 to 77 s each on one H100.", "r²SCAN relaxation, 2 runs (212 atoms): 21 to 24 s each on one H100.", "PBEsol single point, with a search for lower electronic states, in the DFT code, 2 runs (212 atoms): 30 to 60 s each on one H100.", "PBEsol single point, with a search for lower electronic states, in the DFT code (212 atoms): 25 s on one H200.", "RPBE single point, with a search for lower electronic states, in the DFT code, 2 runs (212 atoms): 30 to 71 s each on one H100.", "RPBE single point, with a search for lower electronic states, in the DFT code (212 atoms): 26 s on one H200."]}